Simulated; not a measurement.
{"formula": "C2H7N", "space_group": "P2_1/c", "property": "relaxed structure and formation energy", "method": {"name": "r²SCAN+rVV10", "program": "dft", "known_error": "On molecular and organic crystals with hydrogen in our tests, none with a Hubbard U, it put 14 formation energies 0.1 eV per atom below their measured enthalpies, and made volumes 5% too small, on average. Its competing phases and elements may have used any of our builds. Put on one zero, their energies agreed within 0.13 meV per atom in nine of ten, but about one magnetic run in fifty ended in another state."}, "notes": ["The hull is built from a list of measured and predicted phases of these elements, in the same method. Most of those were relaxed by a learned potential and then loosely by DFT, which in a few left the potential's cell as it was.", "The formation energy leaves out zero-point energy, which matters with so much hydrogen, and in our tests those of compounds rich in N–H bonds lay 0.06 to 0.19 eV per atom below their measured enthalpies.", "The cohesive energy is relative to free atoms, and not to free molecules.", "An organic compound can lie far above the hull and still keep, since its bonds change only over high barriers.", "The groups are judged by their atoms' distances, and leave out bonds to metals.", "A label such as C1 counts that element's sites, in the structure's order.", "The formation energy is relative to graphite, H₂ molecules and N₂ molecules.", "Another structure of this formula may hold other molecules, as an isomer does, and then isn't a form of the same compound.", "In a crystal of molecules, the gap in r²SCAN+rVV10 was typically 35 to 45% narrower than by G₀W₀ in our tests."], "caution": "Some of these results are doubtful; see the notes after them.", "values": {"formation_energy_eV_per_atom": -0.215, "energy_above_hull_meV_per_atom": 60, "cohesive_energy_eV_per_atom": 3.87, "band_gap_eV": 5.63, "gap_is_direct": false, "least_direct_gap_eV": 5.64, "density_g_per_cm3": 1.05, "volume_Å3_per_atom": 7.14, "magnetic_order": "none", "covalent_groups_of_non_metals_per_formula_unit": {"C2H7N": 1}, "dimensions_of_bonding": 0, "is_polar": false, "nearest_neighbours_Å": {"H–N": 1.02, "C–H": 1.09}, "neighbours": {"C1": "3 H at 1.09 Å and 1 C at 1.52 Å", "C2": "2 H at 1.09 and 1.10 Å (106° apart), 1 N at 1.47 Å and 1 C at 1.52 Å (N–C–C 115°)", "H1, H2, H3, H4 and H5": "1 C at 1.09 to 1.10 Å", "H6": "1 N at 1.02 Å, facing 1 N at 2.59 Å (N–H···N 164°)", "H7": "1 N at 1.03 Å, facing 1 N at 2.18 Å (N–H···N 162°)", "N": "2 H at 1.02 and 1.03 Å (106° apart) and 1 C at 1.47 Å"}, "lowest_mixture_of_other_formulas": [{"formula": "CH4", "space_group": "I-43m", "share_of_atoms": 0.5, "formation_energy_eV_per_atom": -0.258, "structure_is_from": "the Materials Project"}, {"formula": "NH3", "space_group": "P2_13", "share_of_atoms": 0.4, "formation_energy_eV_per_atom": -0.365, "structure_is_from": "the Materials Project"}, {"formula": "C", "share_of_atoms": 0.1}], "energy_above_that_mixture_meV_per_atom": 60}, "measured": ["Measured at 150 K: a = 8.974 Å, b = 5.219 Å, c = 7.402 Å and β = 112.97° (Maloney et al., CrystEngComm, 2014; COD 7214419). The relaxed volume is 10.5% smaller. In the measured cell, the relaxed fractional coordinates put every atom but H within 0.15 Å of its measured place, and every H within 0.33 Å. A measured place of H is often rough, above all where it was found with X-rays, which hardly see H and put it too near the atom that it is bonded to.", "Measured: volume 8.25 Å³/atom (180 K, diffraction).", "Measured: volume 7.98 Å³/atom (150 K, diffraction)."], "structure": {"cell": {"a": 8.744, "b": 5.023, "c": 7.135, "beta": 114.27}, "sites": [["C", "4e", 0.1958, 0.1213, 0.2832], ["C", "4e", 0.2357, 0.6225, 0.6843], ["H", "4e", 0.0676, 0.1911, 0.1946], ["H", "4e", 0.1477, 0.7165, 0.1727], ["H", "4e", 0.2096, 0.0758, 0.4391], ["H", "4e", 0.2166, 0.5745, 0.5266], ["H", "4e", 0.2814, 0.2157, 0.7922], ["H", "4e", 0.4304, 0.7558, 0.9418], ["H", "4e", 0.4879, 0.5746, 0.7927], ["N", "4e", 0.4073, 0.7233, 0.7917]], "relaxed_in": "r²SCAN+rVV10", "before_relaxation": {"source": "a measured one from the Crystallography Open Database", "space_group": "P2_1/c", "cell": {"a": 8.974, "b": 5.219, "c": 7.402, "beta": 112.97}, "sites": [["C", "4e", 0.193, 0.107, 0.265], ["C", "4e", 0.2405, 0.626, 0.674], ["H", "4e", 0.08, 0.16, 0.187], ["H", "4e", 0.1698, 0.727, 0.171], ["H", "4e", 0.202, 0.07, 0.4], ["H", "4e", 0.228, 0.586, 0.5376], ["H", "4e", 0.264, 0.244, 0.772], ["H", "4e", 0.419, 0.7459, 0.8955], ["H", "4e", 0.4685, 0.5847, 0.7712], ["N", "4e", 0.4046, 0.7094, 0.7745]]}}, "notes_on_the_results": {"notes": ["DFT reaches this structure both by itself and after a learned potential has taken the relaxation's first steps. No distortion of lower symmetry was looked for, except any that an order of spins or orbitals brings, so the crystal may be unstable against one.", "In a separate calculation of its elastic constants at 0 K, a strain lowered the structure's energy, so it came out mechanically unstable. These values are for it undistorted.", "Its volume ends 11% smaller than in the measured structure from which it began. The calculation leaves out thermal and zero-point expansion.", "The strongest bonds, judged by their lengths, form separate C₂H₇N groups, and the shortest contact between those is H–N at 2.18 Å. Between atoms other than H it is N–N at 3.18 Å.", "Another structure of this formula, a measured one (COD 7214418) in space group P2_1/c too, lies 2 meV per atom above the crystal, which counts as a tie, and its volume is about 3% larger.", "No moments survive from a start with parallel spins.", "The band gap is indirect, from a point near k = (0.37, 0, −0.39) to Γ. The least direct gap lies at Γ. Here k is in the reciprocal axes of the conventional cell."]}, "run_times": {"relaxation_and_ground_state": ["The learned potential PET-MAD, first guess at the structure, which DFT may not use (40 atoms): 15 s on 4 vCPUs (AMD EPYC).", "r²SCAN+rVV10 single point, 2 runs (40 atoms, 36 k-points, spin-polarised): 8 to 11 s each on 16 vCPUs (AMD EPYC).", "r²SCAN+rVV10 relaxation, 3 runs (40 atoms): from 12 s (24 k-points, 7 steps) to 34 s (36 k-points, 11 steps) on 4 vCPUs, summing to 62 s.", "r²SCAN+rVV10 relaxation (40 atoms, 150 k-points, 2 steps): 9 s on 16 vCPUs (AMD EPYC).", "r²SCAN+rVV10 single point with band energies, 2 runs (40 atoms, 36 k-points): 13 s (bands at 97 k-points) and 17 s (bands at 17 k-points) on 4 vCPUs.", "Together these used 15 vCPU-minutes."]}}